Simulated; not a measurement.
{"film": "amorphous Ga–Zn oxide (Ga:Zn = 2:1)", "defect": "one added H", "method": "Plane-wave PAW DFT in VASP 6.6.1, with the potentials In_d, Ga_d_GW, Zn, O and H, at 450 eV, in a periodic amorphous cell of about 72 metal atoms, made self-consistent at the one k-point (¼, ¼, ¼). Each run begins with a rough one in PBEsol, which in a charged cell gives a BRMIX warning, as it starts from neutral atoms. Every run is a single point at a structure that r²SCAN relaxed in our DFT code, in a cell that a learned potential had quenched. A defect's structure is a minimum from a search about one site. It needn't be the lowest there, nor its charge the stable one. The cell has one defect for about 100 O, and a uniform background cancels any charge. Its O are matched to the perfect film's by the least movement, which also names any vacant site, and a distance from the defect is from the nearest of that site and its H. r²SCAN and LAK are meta-GGAs, and HSE06 is a screened hybrid. A quadrupole coupling, as NMR sees it, is C_Q = eQV_zz/h, where V_zz is the largest principal value in size of the electric field gradient at the nucleus, with the atoms at rest and no spin. η is that tensor's asymmetry, from 0 to 1, and near 1 the sign of C_Q means little. Q is 2.85783 for ²H, −25.58 for ¹⁷O, 772 for ¹¹⁵In, 107 for ⁷¹Ga and 122 for ⁶⁷Zn, in mb (Pyykkö, Mol. Phys. 116, 1328, 2018), the last good to 8%. The cores are frozen, so their polarisation is left out. The atoms described are any H, any hydroxyl's O, the nearest metal to any H on metal and, where electrons are trapped, the nearby metal or pair of metals whose spheres gain most s electrons in r²SCAN. Beside an H, those must also match the metals that hold the electrons in our DFT code. If that leaves no O or no metal, the most changed one is added, which is that within 4 Å whose 1s level the defect moves most, up or down. In, Ga and Zn count as bonded to O within 2.65, 2.35 and 2.5 Å, and to H within 2.45, 2.2 and 2.25, and H to O within 1.3.", "film's_making": "The film is modelled by 8 cubic, periodic and stoichiometric cells of 168 atoms, with no surface and no hydrogen of their own. A learned potential cooled each from a melt, at 10 K/ps from 1,900 to 700 K, at no pressure. r²SCAN relaxed the cells to zero pressure, though a cube keeps a shear stress of about 1 GPa, and aged them: it put a vacancy (neutral, and +2) or a proton at each O, or a hydride beside each metal atom, relaxed, undid that and relaxed again, and kept any form that was over 0.04 eV lower with no O–O or metal–metal bond. A wider search can still find lower ones. A sputtered or ALD film isn't made so, and its structure may differ.", "known_errors": "Against PySCF's r²SCAN with all electrons in 11 small molecules, the gradients at In, Ga and Zn were on average 10 to 12% too small with the usual potentials, and 2 to 4% with semicore ones, which free the next s and p shells. With either they were about 4% too small at O, and 3% too large at H. In four cells of amorphous InGaZnO₄, semicore potentials raised In's by 10%, Ga's by 9% and Zn's by 4%. No value here is corrected for that. In five defects' cells with the usual potentials, a cutoff of 600 eV or four k-points moved an element's in r²SCAN by under 1% on average. No larger cell was tried, and no second code has repeated a film.", "lab_check": "Against seven measured couplings of Zn, Ga and O in crystalline oxides and hydroxides, r²SCAN's median miss was 20%, which misses our bar of 15%, LAK's 20% and HSE06's 18%. r²SCAN's were 20 to 26% too small at three Ga, 43% at the one Zn, and up to 17% too large at three O. With semicore potentials, which we tried afterwards, its median miss was 18%. We found none at In or H, or in a film.", "series": "Quadrupole couplings: added H atoms in amorphous Ga–Zn oxide (Ga:Zn = 2:1)", "cell": {"name": "cell 4, site 161", "atoms_with_no_defect": "Ga48 Zn24 O96", "side_Å": 12.8, "film's_density_g/cm³": 5.08}, "charge": "−1", "hydrogen_is": "a hydroxyl", "atoms_within_4_Å_of_the_defect_or_described_below,_by_their_numbers_in_this_cell,_xyz_in_Å": "H 168: 0.00 0.00 0.00; O 95: 0.59 0.78 -0.16; O 149: -0.74 -1.30 0.65; Zn 66: -0.53 2.23 -0.39; Ga 5: 0.30 -1.11 2.10; Ga 29: -0.29 -2.38 -0.70; Zn 54: 1.99 0.64 -1.51; O 158: 2.09 -1.01 1.60; O 162: 1.49 -2.35 -1.17; O 72: -1.41 -1.82 -2.04; O 142: -0.21 0.43 3.07; Ga 26: 2.79 -1.85 0.07; O 161: -2.43 2.52 0.02; O 145: -3.50 -0.17 -0.49; O 121: -0.25 3.33 1.38; O 146: 3.54 -0.54 -0.96; O 147: 2.38 2.04 2.03; O 132: -0.56 3.01 -2.20; Ga 42: -3.35 1.50 -1.19; O 74: -2.43 0.96 -2.86; O 96: 2.96 2.30 -1.03; Ga 20: 3.14 0.40 2.32; Zn 57: 2.04 -1.59 -2.97; O 122: -2.71 -1.08 2.65; Ga 23: -2.07 0.49 3.37; Ga 25: -3.23 -1.74 -1.59; Zn 58: 1.24 1.05 -3.80", "about_this_form": ["In r²SCAN this form's highest filled level lies over the conduction edge or within 0.3 eV of it, so in a larger cell the band may take its electrons.", "Its H is bonded as at charge +1, and metals nearby trap the two further electrons. Except in Ga-rich films with no In, such forms nearly always lie over their site's form at +1 in HSE06, even with the Fermi level at the conduction edge."], "nuclei": [{"nucleus": "²H of atom 168", "is": "a hydroxyl's H", "neighbours_(and_how_many_O_each_metal_has)": "nearest O at 0.988 and 1.63 Å; its O has Zn at 1.85 Å (4 O), Zn at 1.95 Å (3 O)", "C_Q_MHz": {"r²SCAN": 0.214, "LAK": 0.212, "HSE06": 0.215}, "η": {"r²SCAN": 0.06, "LAK": 0.06, "HSE06": 0.06}}, {"nucleus": "¹⁷O of atom 95", "is": "a hydroxyl's O", "neighbours_(and_how_many_O_each_metal_has)": "Zn at 1.85 Å (4 O), Zn at 1.95 Å (3 O); H at 0.988 Å", "from_the_defect_Å": 0.99, "in_the_perfect_film": "Ga at 1.92 Å (4 O), Zn at 1.94 Å (4 O), Zn at 2.00 Å (4 O), Zn at 2.16 Å (4 O)", "moved_from_there_Å": 1.51, "in_the_perfect_film_in_r²SCAN": {"C_Q_MHz": -1.49, "η": 1.0}, "C_Q_MHz": {"r²SCAN": 5.56, "LAK": 5.5, "HSE06": 5.83}, "η": {"r²SCAN": 0.68, "LAK": 0.78, "HSE06": 0.67}}, {"nucleus": "⁶⁷Zn of atom 58", "is": "a metal with a share of the trapped electrons", "neighbours": "O at 1.98, 2.05 and 2.15 Å; nearest metal Zn at 2.45 Å", "from_the_defect_Å": 4.13, "in_the_perfect_film": "O at 1.96, 1.99, 2.00 and 2.16 Å; nearest metal Zn at 2.77 Å", "moved_from_there_Å": 0.34, "s_electrons_gained_in_r²SCAN": 0.12, "in_the_perfect_film_in_r²SCAN": {"C_Q_MHz": 17.2, "η": 0.95}, "C_Q_MHz": {"r²SCAN": 17.6, "LAK": 18.2, "HSE06": 18.9}, "η": {"r²SCAN": 0.89, "LAK": 0.78, "HSE06": 0.73}}, {"nucleus": "⁶⁷Zn of atom 54", "is": "a metal with a share of the trapped electrons", "neighbours": "O at 1.95, 1.98 and 2.03 Å; nearest metal Zn at 2.45 Å", "from_the_defect_Å": 2.58, "in_the_perfect_film": "O at 1.87, 1.91, 1.94 and 2.14 Å; nearest metal Ga at 2.76 Å", "moved_from_there_Å": 0.45, "s_electrons_gained_in_r²SCAN": 0.06, "in_the_perfect_film_in_r²SCAN": {"C_Q_MHz": 30.2, "η": 0.54}, "C_Q_MHz": {"r²SCAN": 13.3, "LAK": 13.9, "HSE06": 14.8}, "η": {"r²SCAN": 0.16, "LAK": 0.29, "HSE06": 0.4}}], "other_atoms_within_4_Å": {"columns": "the atom (and its neighbours), its distance from the defect in Å, C_Q in MHz in the perfect film in r²SCAN, the same here in r²SCAN, LAK and HSE06, and η here in r²SCAN", "rows": ["O 149 (Ga2) 1.63 4.45 -4.23 -3.95 -4.46 0.78", "Zn 66 (4 O) 2.33 -21.4 32.8 33.2 33.2 0.85", "Ga 5 (4 O) 2.39 -23.5 -11.6 -11.5 -12.0 0.88", "Ga 29 (4 O) 2.49 18.2 11.9 12.0 12.7 0.85", "O 158 (Ga3) 2.82 5.99 6.51 6.14 6.70 0.09", "O 162 (Ga2Zn) 3.02 5.31 5.23 4.96 5.38 0.30", "O 72 (Ga2Zn) 3.08 5.68 6.08 5.73 6.22 0.15", "O 142 (Ga3) 3.11 4.88 5.49 5.17 5.67 0.62", "Ga 26 (4 O) 3.35 -17.5 -14.4 -14.3 -15.0 0.34", "O 161 (Ga2Zn) 3.50 6.17 5.90 5.59 6.03 0.91", "O 145 (Ga3) 3.54 5.77 5.62 5.24 5.83 0.37", "O 121 (Ga2Zn2) 3.61 2.29 4.04 3.86 4.13 0.53", "O 146 (Ga2Zn) 3.71 4.00 3.96 3.72 4.12 0.35", "O 147 (Ga2, was Ga3) 3.73 6.56 6.25 5.86 6.43 0.36", "O 132 (Ga2Zn) 3.77 4.77 5.00 4.75 5.18 0.55", "Ga 42 (4 O) 3.86 25.5 26.9 27.1 27.9 0.38", "O 74 (Ga3) 3.87 5.25 4.92 4.65 5.07 0.20", "O 96 (Ga2Zn) 3.88 4.66 -5.05 -4.76 -5.27 0.98", "Ga 20 (4 O) 3.93 -12.2 -14.3 -14.4 -15.2 0.60", "Zn 57 (4 O) 3.94 18.8 8.8 8.6 -8.3 0.95", "O 122 (Ga2Zn) 3.94 6.25 6.47 6.13 6.63 0.33", "Ga 23 (4 O) 3.99 9.9 -11.0 -11.0 -11.4 0.64", "Ga 25 (5 O) 4.00 -8.1 9.9 9.9 10.2 0.57"]}, "run_times": ["r²SCAN ground state, with core levels and field gradients, in VASP, 2 runs (168 to 169 atoms): 414 to 762 s each on 16 vCPUs (AMD EPYC).", "LAK ground state, with core levels and field gradients, in VASP (169 atoms): 755 s on 16 vCPUs (AMD EPYC).", "HSE06 ground state, with core levels and field gradients, in VASP (169 atoms): 3,136 s on 16 vCPUs (Intel Xeon)."]}